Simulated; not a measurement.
{"formula": "AlSb", "space_group": "F-43m", "property": "point defect", "of": {"defect": "Mg on Al's site"}, "method": {"name": "HSE06 supercell at one k-point, with the atoms relaxed from where r²SCAN+rVV10 left them after a search in PBEsol, and corrected for its size, with r²SCAN+rVV10's changes of energy in a larger supercell of 128 atoms", "program": "VASP 6.6.1, with our DFT code for the band gap and the permittivities, and pydefect 0.10.1 for the correction", "known_error": "Only two deep acceptors' levels were checked, which were 0.06 and 0.13 eV deeper than measured; those tests had no larger supercell and no relaxation in the hybrid."}, "notes": ["Charges from +1 to −1 were calculated, in a supercell of 54 atoms whose images lie 13.1 Å apart. There, at one mean-value k-point, away from Γ, VASP relaxed six defect structures with PBEsol, and then, with r²SCAN+rVV10, the best at each charge that the defect held. A relaxation stops, often at its first step in the second functional, once it is predicted to gain under 4 meV more in the first or 8 meV in the second, and that gain is counted. One that runs out of steps may have up to 50 meV left. The size correction (after Kumagai and Oba) uses a static permittivity of 11.4.", "Only the nearest neighbours are listed, so longer bonds may be left out.", "A shallow level's depth isn't the hybrid's own, since the model takes its mass and permittivity from the study in r²SCAN.", "The remaining notes are on the crystal's structure and ground state.", "The gap in r²SCAN+rVV10 is typically 20 to 30% too narrow, by our tests.", "With spin–orbit coupling a gap in r²SCAN+rVV10 is usually too narrow, so it needn't be nearer the real one than the gap without."], "caution": "Some of these results are doubtful; see the notes after them.", "structure": {"cell": {"a": 6.158}, "sites": [["Al", "4a", 0, 0, 0], ["Sb", "4c", 0.25, 0.25, 0.25]], "relaxed_in": "r²SCAN+rVV10", "starting_structure": "a measured one from the Crystallography Open Database"}, "values": {"host_band_gap_eV": 1.76, "stable_charges": [0, -1], "transition_levels": [{"charges": "0/-1", "above_valence_band_eV": 0.06, "below_conduction_band_eV": 1.71, "kind": "shallow acceptor"}]}, "ground_state": {"method": "r²SCAN+rVV10", "program": "our DFT code", "energy_above_hull_meV_per_atom": 0, "magnetic_order": "none"}, "notes_on_the_results": {"notes": ["VASP then relaxed the perfect cell and two of the defect's structures in HSE06, on the same lattice but without dispersion forces. The perfect cell's atoms hardly moved. The valence-band top is the perfect cell's highest level, moved by r²SCAN's step from its k-point to the true top, and the gap of 1.8 eV is HSE06's by our DFT code. These values leave out spin–orbit coupling, which narrows the ground state's gap by 0.21 eV.", "With r²SCAN+rVV10, VASP also relaxed the states that are stable or nearly so in a larger supercell, of 128 atoms whose images lie 17.4 Å apart, and corrected them likewise. That changed their energies by −0.04 eV at −1. HSE06 wasn't run in that cell, and its energies at those charges are given the same changes.", "As the Fermi level rises through the gap, the defect's charge goes from 0 to −1. (0/−1) is shallow: no deeper state of its hole was found, and a hydrogen-like model with a calculated band mass of 0.54 free-electron masses binds it by roughly 0.056 eV. No positive state was found to be stable in the gap.", "Counting from the valence-band top, the study from r²SCAN+rVV10's energies, in the same gap, has (0/−1) shallow, about 0.056 eV from the valence-band top by a hydrogen-like model.", "At a charge of −1, it has 4 Sb at 2.73 Å, where Al had 4 Sb at 2.67 Å.", "In HSE06 some of the charge is in a band at a charge of 0, so that state is left out.", "The defect's own relaxation in HSE06 gained 0.00 eV at −1.", "These further numbers aren't settled. A state at a charge of 0 isn't counted, since some of the charge is in a band. If it is counted, then by HSE06's own states, at 0 and −1, (0/−1) lies 0.20 eV above the valence-band top. The energy of so spread a hole depends on the cell. At its one k-point, the perfect crystal's highest filled level lies 0.09 eV below the valence-band top, and the hole gains up to 0.08 eV by exchange with itself."]}, "run_times": {"this_property": ["Our DFT code, r²SCAN single point, 2 runs (2 atoms): 2 s (6×6×6 k-mesh) and 2 s (9×9×9 k-mesh) on 4 vCPUs (AMD EPYC).", "Our DFT code, r²SCAN single point with band energies, 3 runs (2 atoms): from 2 s (6×6×6 k-mesh, bands at 46 k-points) to 3 s (6×6×6 k-mesh, bands at 19 k-points) on 4 vCPUs (AMD EPYC), summing to 7 s.", "Our DFT code, HSE06 single point with band energies (2 atoms, 6×6×6 k-mesh, bands at 3 k-points): 6 s on 16 vCPUs (AMD EPYC).", "Our DFT code, r²SCAN DFPT Γ-point phonons, permittivity and Born charges with their ground state (2 atoms, 6×6×6 k-mesh, 11×11×11 k-mesh for the density and further k-points of its own for the field's response): 11 s on 4 vCPUs (AMD EPYC).", "pydefect, finite-size charge corrections, 7 runs: 2 to 3 s each on 4 vCPUs, summing to 15 s.", "Its runs, timed or not, include those on the perfect crystal, and the semilocal search for the defect's structures."]}}